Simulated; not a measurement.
{"formula": "NbFe2", "space_group": "Fd-3m", "property": "magnetocrystalline anisotropy and orbital moments", "method": {"name": "r²SCAN with spin–orbit coupling, by second variation with a local stand-in for r²SCAN's exchange–correlation kernel in the spins' response", "program": "dft", "known_error": "We haven't tested its orbital moments against measurements."}, "notes": ["Orbital moments are means over a site's atoms, within atomic spheres, in second variation, and positive where parallel to the atom's spin.", "The finest k-mesh has 512 points, with 57 empty bands and a smearing of 0.1 eV.", "The remaining notes are on the crystal's structure and ground state.", "r²SCAN puts the magnetic metals Cr, Fe and Co too low in energy beside many of their compounds, so one that has been made can seem unstable, most of all where that element is among its competing phases.", "r²SCAN can give a metal moments that are too large, or that the real one lacks, and can choose the wrong order."], "caution": "The crystal's structure or ground state is in some doubt; see the notes after the results.", "values": {"anisotropy_constant_MJ_per_m3": null, "spin_magnetisation_T": 1.25, "orbital_moments_μB": {"spins along a": {"Nb": 0.002, "Fe": 0.036}}}, "structure": {"origin_choice": 2, "cell": {"a": 6.895}, "sites": [["Nb", "8a", 0.125, 0.125, 0.125], ["Fe", "16d", 0.5, 0.5, 0.5]], "relaxed_in": "r²SCAN", "starting_structure": "a calculated one from the Materials Project"}, "ground_state": {"method": "r²SCAN", "program": "dft", "energy_above_hull_meV_per_atom": 8, "magnetic_order": "ferromagnetic"}, "notes_on_the_results": {"notes": ["Spin–orbit coupling is added to the collinear state by second variation. In r²SCAN the spin moments within atomic spheres are Nb −0.23, Fe 2.50 μB.", "The crystal and its order are cubic, so to second order in the coupling no direction is favoured. The fourth-order constant that is left isn't calculated. In a metal it is usually some hundredths of a MJ/m³, but can be much more where an atom has a large orbital moment.", "The remaining notes are on the crystal's structure and ground state.", "Another structure of this formula, one from the Materials Project in space group P6_3/mmc, lies 5 meV per atom below the crystal."]}, "run_times": {"this_property": ["r²SCAN single point with force-theorem magnetic anisotropy (6 atoms, 8×8×8 k-mesh, spin-polarised): 30 s on 4 vCPUs (AMD EPYC)."]}}